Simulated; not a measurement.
{"series": "Cl atoms in place of O in amorphous In–Ga–Zn oxides with In:Zn = 1:2", "what_changes": "Ga's share of the cations, and the rate of cooling where the members' names differ in it", "about": "These values are gathered from the members' own records, and the series may have further members that aren't given here. A pair of members is compared in the methods that have both. The methods disagree on it if two put it in opposite orders, each by more than any stated margin, and it's otherwise too close to tell if one is within that margin. Signs are counted likewise. A percentage is null where the mean size is within the margin. Agreement between methods doesn't show that they're right.", "quantities": [{"quantity": "the mean over sites of the barrier of the lowest hop found at charge +1 (Cl moves to another place), in eV", "methods_and_checks": ["Plane-wave PAW DFT in our DFT code, in periodic amorphous cells of about 72 metal atoms that a learned potential quenched and r²SCAN relaxed. r²SCAN found the structures, and the hybrids are single points there. DD-PBE0 has 1/ε∞ of exact exchange, and HISS is a double range-separated hybrid. Each site is an O that was chosen at random, apart from its cell's others. \"HSE06, relaxed\" is no single point, but has each structure converged again in HSE06. At each charge DFT relaxed starting structures about the site. Where a first round of those gave a form of the wanted sort, with an even number of electrons, a learned potential proposed more. The lowest form of that sort was taken, which needn't be the lowest in the cell. Where hops were searched, it then settled, step by step, into any lower minimum that it reaches with its charge kept, either over less than 0.2 eV or, if that minimum is no hop away, by a way no higher than its lowest hop. The film wasn't annealed about it. At +1 it's the ion Cl⁻ at the chosen O's site, or within 2.5 Å of it. At −1, r²SCAN searched for a form that traps two further electrons on metals, of which one lies within 4.2 Å of that site or of the ion. Where there is none, or the level (+1/−1) lies over the conduction edge, it's a shallow donor as far as this search shows, and any such trap is at most metastable. Its starts had the ion at or beside its site, so that form and level are for an ion that has had no time to diffuse away. Parting into a neutral vacancy and a distant ion is often lower, and is estimated apart, where both were calculated. That adds the vacancy's formation energy to that of the added ion that is its cell's lowest in r²SCAN, with no interaction or barrier. Charge 0 wasn't searched, since all three traps of one electron that we tested gave it to the band in a larger cell. A hop moves the defect by over 1.5 Å, or changes which anions are bonded to each other. It keeps its charge all the way, and in r²SCAN has a barrier back of at least 0.15 eV. Ways on which the charge leaves for a band weren't aimed at, and don't count. A move of under 2.5 Å counts only if the ion both loses a metal and gains one. Changing places with an O was hardly searched. A hop may only cross the void that it's in, and leaving that can take several times as much, so the lowest doesn't show how mobile it is. Its hops were aimed at places between the film's atoms. Most leave its own site vacant, though an O may move in. Those by way of a second vacancy, which may be far lower, weren't searched. A hop's barrier is r²SCAN's highest saddle over the start, with no zero-point energy or correction for images. Where it has several, those within 0.1 eV of that one were tested too, and some lower ones, as where its prefactor is large. Its rate adds the waiting time over any of them that lengthens the wait by a quarter or more in some method. An untested one may still be the slowest. A rate is along that one way, and counts no time in any minimum but the start. A hop's end may fall further. A single hop may be undone, so these aren't the activation energies of diffusion. A hop is a site's lowest of its sort in r²SCAN, even where the defect would sooner ionise. A site has no value where none of that sort was converged, and may have none where its search suggests a lower one, so those that have one needn't be typical. Nor has it one in a method in which the hop is shallow, with a filled level at its start or a counted saddle over the conduction edge or within 0.3 eV of it. Of a site's hops that end with the same sort of bonds among anions, only the lowest counts, and none does where a lower way was left unjoined. Two sites that lead to one form and hop count once. The methods share their sites, so they can agree on a difference that is only the sites' scatter. At 14 sites of seven such defects in two compositions, r²SCAN's search was repeated with about twice the starts and paths. Two, of F and Cl in an O's place, found lower starts and hadn't ended. Of the others' 14 lowest barriers, eight stayed within 0.05 eV, and six fell, by 3 to 23%, so a lower hop is often missed. Converged again in cells four times as large, in r²SCAN at the lower cutoff, 13 barriers moved by 0.06 eV (root mean square; 4% of their mean), and one of them by about 20%. Another, which moves 26 atoms, didn't converge there. At the same structures, 94 r²SCAN barriers, none of them O₂'s, differed in VASP by 0.05 eV (root mean square; 4% of their mean), and the oxide ion's by 9%. Against the RPA at the same structures, 131 barriers of F, Cl, N₂ and the oxide ion differed by 8% in r²SCAN, 4% in HSE06, 5% in DD-PBE0 and 14% in HISS (root mean squares, over their mean of 1.3 eV). These defects' prefactors weren't tested, and nor was the harmonic approximation. We know of no measured barrier or rate that is surely this defect's, so these values are unchecked."], "members": [{"member": "In:Ga:Zn = 1:0:2, cooled at 10 K/ps", "note": "Over 6 of 7 sites, with a standard error of about 0.34.", "r²SCAN": 1.76, "HSE06": 1.79, "DD-PBE0": 1.8, "HISS": 1.83, "HSE06, relaxed": 1.79}, {"member": "In:Ga:Zn = 1:1:2, cooled at 30 K/ps", "note": "Over 7 of 8 sites, with a standard error of about 0.26.", "r²SCAN": 2.2, "HSE06": 2.24, "DD-PBE0": 2.25, "HISS": 2.33, "HSE06, relaxed": 2.23}, {"member": "In:Ga:Zn = 1:3:2, cooled at 10 K/ps", "note": "Over 7 of 8 sites, with a standard error of about 0.28.", "r²SCAN": 1.38, "HSE06": 1.44, "HISS": 1.55, "HSE06, relaxed": 1.44}]}, {"quantity": "the mean over sites of log10 of the rate per second of the lowest hop found at charge +1 (Cl moves to another place), at 400 °C", "methods_and_checks": ["Plane-wave PAW DFT in our DFT code, in periodic amorphous cells of about 72 metal atoms that a learned potential quenched and r²SCAN relaxed. r²SCAN found the structures, and the hybrids are single points there. DD-PBE0 has 1/ε∞ of exact exchange, and HISS is a double range-separated hybrid. Each site is an O that was chosen at random, apart from its cell's others. \"HSE06, relaxed\" is no single point, but has each structure converged again in HSE06. At each charge DFT relaxed starting structures about the site. Where a first round of those gave a form of the wanted sort, with an even number of electrons, a learned potential proposed more. The lowest form of that sort was taken, which needn't be the lowest in the cell. Where hops were searched, it then settled, step by step, into any lower minimum that it reaches with its charge kept, either over less than 0.2 eV or, if that minimum is no hop away, by a way no higher than its lowest hop. The film wasn't annealed about it. At +1 it's the ion Cl⁻ at the chosen O's site, or within 2.5 Å of it. At −1, r²SCAN searched for a form that traps two further electrons on metals, of which one lies within 4.2 Å of that site or of the ion. Where there is none, or the level (+1/−1) lies over the conduction edge, it's a shallow donor as far as this search shows, and any such trap is at most metastable. Its starts had the ion at or beside its site, so that form and level are for an ion that has had no time to diffuse away. Parting into a neutral vacancy and a distant ion is often lower, and is estimated apart, where both were calculated. That adds the vacancy's formation energy to that of the added ion that is its cell's lowest in r²SCAN, with no interaction or barrier. Charge 0 wasn't searched, since all three traps of one electron that we tested gave it to the band in a larger cell. A hop moves the defect by over 1.5 Å, or changes which anions are bonded to each other. It keeps its charge all the way, and in r²SCAN has a barrier back of at least 0.15 eV. Ways on which the charge leaves for a band weren't aimed at, and don't count. A move of under 2.5 Å counts only if the ion both loses a metal and gains one. Changing places with an O was hardly searched. A hop may only cross the void that it's in, and leaving that can take several times as much, so the lowest doesn't show how mobile it is. Its hops were aimed at places between the film's atoms. Most leave its own site vacant, though an O may move in. Those by way of a second vacancy, which may be far lower, weren't searched. A hop's barrier is r²SCAN's highest saddle over the start, with no zero-point energy or correction for images. Where it has several, those within 0.1 eV of that one were tested too, and some lower ones, as where its prefactor is large. Its rate adds the waiting time over any of them that lengthens the wait by a quarter or more in some method. An untested one may still be the slowest. A rate is along that one way, and counts no time in any minimum but the start. A hop's end may fall further. A single hop may be undone, so these aren't the activation energies of diffusion. A hop is a site's lowest of its sort in r²SCAN, even where the defect would sooner ionise. A site has no value where none of that sort was converged, and may have none where its search suggests a lower one, so those that have one needn't be typical. Nor has it one in a method in which the hop is shallow, with a filled level at its start or a counted saddle over the conduction edge or within 0.3 eV of it. Of a site's hops that end with the same sort of bonds among anions, only the lowest counts, and none does where a lower way was left unjoined. Rates are from harmonic transition-state theory with quantum modes and no thermal expansion, times Skodje and Truhlar's tunnelling factor for a parabolic barrier. A prefactor is one saddle's rate divided by exp(−barrier/kT), so it includes the zero-point energy, which the barrier leaves out. Every method's rate has r²SCAN's prefactor, in which any other mode within 15 cm⁻¹ of zero counts as 15. Two sites that lead to one form and hop count once. The methods share their sites, so they can agree on a difference that is only the sites' scatter. At 14 sites of seven such defects in two compositions, r²SCAN's search was repeated with about twice the starts and paths. Two, of F and Cl in an O's place, found lower starts and hadn't ended. Of the others' 14 lowest barriers, eight stayed within 0.05 eV, and six fell, by 3 to 23%, so a lower hop is often missed. Converged again in cells four times as large, in r²SCAN at the lower cutoff, 13 barriers moved by 0.06 eV (root mean square; 4% of their mean), and one of them by about 20%. Another, which moves 26 atoms, didn't converge there. At the same structures, 94 r²SCAN barriers, none of them O₂'s, differed in VASP by 0.05 eV (root mean square; 4% of their mean), and the oxide ion's by 9%. Against the RPA at the same structures, 131 barriers of F, Cl, N₂ and the oxide ion differed by 8% in r²SCAN, 4% in HSE06, 5% in DD-PBE0 and 14% in HISS (root mean squares, over their mean of 1.3 eV). These defects' prefactors weren't tested, and nor was the harmonic approximation. We know of no measured barrier or rate that is surely this defect's, so these values are unchecked."], "members": [{"member": "In:Ga:Zn = 1:0:2, cooled at 10 K/ps", "note": "Over 6 of 7 sites, with a standard error of about 2.25.", "r²SCAN": -0.2, "HSE06": -0.5, "DD-PBE0": -0.5, "HISS": -0.7, "HSE06, relaxed": -0.4}, {"member": "In:Ga:Zn = 1:1:2, cooled at 30 K/ps", "note": "Over 7 of 8 sites, with a standard error of about 1.71.", "r²SCAN": -3.6, "HSE06": -3.9, "DD-PBE0": -3.9, "HISS": -4.5, "HSE06, relaxed": -3.8}, {"member": "In:Ga:Zn = 1:3:2, cooled at 10 K/ps", "note": "Over 7 of 8 sites, with a standard error of about 2.03.", "r²SCAN": 2.5, "HSE06": 2.2, "DD-PBE0": 2.1, "HISS": 1.5, "HSE06, relaxed": 2.2}], "agreement": {"margin": 3.18, "all methods": {"on_each_member's_sign": {"agree": 1, "disagree": 0, "too_close_to_tell": 2}, "on_each_pair's_order": {"agree": 2, "disagree": 0, "too_close_to_tell": 1}}, "HSE06 against r²SCAN": {"on_each_member's_sign": {"agree": 1, "disagree": 0, "too_close_to_tell": 2}, "on_each_pair's_order": {"agree": 2, "disagree": 0, "too_close_to_tell": 1}, "mean_difference": -0.3, "mean_absolute_difference_as_percent_of_the_mean_size": null, "mean_absolute_difference_in_changes_between_members_as_percent_of_their_mean_size": 0.0}, "DD-PBE0 against r²SCAN": {"on_each_member's_sign": {"agree": 1, "disagree": 0, "too_close_to_tell": 2}, "on_each_pair's_order": {"agree": 2, "disagree": 0, "too_close_to_tell": 1}, "mean_difference": -0.333, "mean_absolute_difference_as_percent_of_the_mean_size": null, "mean_absolute_difference_in_changes_between_members_as_percent_of_their_mean_size": 1.6}, "HISS against r²SCAN": {"on_each_member's_sign": {"agree": 1, "disagree": 0, "too_close_to_tell": 2}, "on_each_pair's_order": {"agree": 2, "disagree": 0, "too_close_to_tell": 1}, "mean_difference": -0.8, "mean_absolute_difference_as_percent_of_the_mean_size": null, "mean_absolute_difference_in_changes_between_members_as_percent_of_their_mean_size": 8.2}, "HSE06, relaxed against r²SCAN": {"on_each_member's_sign": {"agree": 1, "disagree": 0, "too_close_to_tell": 2}, "on_each_pair's_order": {"agree": 2, "disagree": 0, "too_close_to_tell": 1}, "mean_difference": -0.233, "mean_absolute_difference_as_percent_of_the_mean_size": null, "mean_absolute_difference_in_changes_between_members_as_percent_of_their_mean_size": 1.6}}}, {"quantity": "the mean over sites of the level (+1/−1) from the conduction edge, in eV", "methods_and_checks": ["Plane-wave PAW DFT in our DFT code, in periodic amorphous cells of about 72 metal atoms that a learned potential quenched and r²SCAN relaxed. r²SCAN found the structures, and the hybrids are single points there. DD-PBE0 has 1/ε∞ of exact exchange, and HISS is a double range-separated hybrid. Each site is an O that was chosen at random, apart from its cell's others. \"HSE06, relaxed\" is no single point, but has each structure converged again in HSE06. At each charge DFT relaxed starting structures about the site. Where a first round of those gave a form of the wanted sort, with an even number of electrons, a learned potential proposed more. The lowest form of that sort was taken, which needn't be the lowest in the cell. Where hops were searched, it then settled, step by step, into any lower minimum that it reaches with its charge kept, either over less than 0.2 eV or, if that minimum is no hop away, by a way no higher than its lowest hop. The film wasn't annealed about it. At +1 it's the ion Cl⁻ at the chosen O's site, or within 2.5 Å of it. At −1, r²SCAN searched for a form that traps two further electrons on metals, of which one lies within 4.2 Å of that site or of the ion. Where there is none, or the level (+1/−1) lies over the conduction edge, it's a shallow donor as far as this search shows, and any such trap is at most metastable. Its starts had the ion at or beside its site, so that form and level are for an ion that has had no time to diffuse away. Parting into a neutral vacancy and a distant ion is often lower, and is estimated apart, where both were calculated. That adds the vacancy's formation energy to that of the added ion that is its cell's lowest in r²SCAN, with no interaction or barrier. Charge 0 wasn't searched, since all three traps of one electron that we tested gave it to the band in a larger cell. A formation energy has the Fermi level at the same method's conduction edge, counts Cl from ½Cl₂ and O from ½O₂ at rest, and has Kumagai and Oba's correction for a charge's images. A level (q/q′) is the Fermi level at which those charges' lowest forms tie. Unless they say otherwise, levels are counted from the same method's conduction edge in the perfect cell, with its atoms at rest, so a positive one is in the band. The valence edge is that cell's highest filled level, and a level under it means that the holes would rather be in the band. Two charges' forms may lie at different places, and what is calculated from both then includes the energy of that move. A site that has no such form, as one that traps nothing, has no value. Two sites that lead to one form count once. The methods share their sites, so they can agree on a difference that is only the sites' scatter. At 30 sites of ten such defects in three compositions, r²SCAN's search was repeated with up to twice the starts and other random shakes. Of their 55 forms, 51 kept their energy within 0.05 eV. The other four differed by 0.3 to 0.5 eV (20 to 35% of r²SCAN's mean gap), two each way, so a search can miss a lower form. The two that fell were among the five traps beside F or Cl, so the level (+1/−1) may well be too high, there by 0.15 eV. In cells four times as large, relaxed again in r²SCAN at the lower cutoff and with no new search, 55 formation energies moved by 0.13 eV, and 39 levels by 0.12 (root mean squares; both about 9% of that gap). Those of charged added O, of two holes and of two trapped electrons moved by up to 0.5. At the same structures, 16 r²SCAN levels differed in VASP by 0.04 eV, and 47 formation energies by 0.08 (root mean squares; 3 and 6% of that gap). At 15 sites this defect's formation energy at +1 was higher there, by 0.13 eV (9%) on average, for a reason that we haven't traced. From each method's conduction edge, 27 two-electron levels of added O, and of N, F or Cl in an O's place, lay on average 0.60 eV higher in r²SCAN than in the RPA with G₀W₀'s edge, and 0.42 higher in HSE06 (20 and 14% of G₀W₀'s gap). DD-PBE0's and HISS's differed from the RPA's by 2 and 4% of it (root mean squares). No energy or level of this defect in an amorphous film was compared with a measurement, so those and their trends with composition are unchecked. In crystals, the enthalpies of making ZnCl₂, GaCl₃ and InCl₃ from their metals' oxides and Cl₂, with O₂ given off, were compared with measured ones, at 298 K and with r²SCAN's harmonic modes. HSE06's were 0.06 eV off for each Cl (a root mean square; 25% of these small enthalpies), within our bar of 0.2 eV, r²SCAN's 28%, DD-PBE0's 24% and HISS's 9%. HSE06's changes between metals were off by 12% of the measured changes, within our bar of 50%. None has dispersion, which would lower these open crystals, so errors may cancel there. HSE06's gap of amorphous InGaZnO₄ is 21% under measured ones, and DD-PBE0's and HISS's are 8 to 9% over."], "members": [{"member": "In:Ga:Zn = 1:0:2, cooled at 10 K/ps", "note": "Over 7 of 7 sites, with a standard error of about 0.18. At 7 of the 7 the trap is shallow in r²SCAN, and a larger cell may not hold it. Hops were searched at 6 sites, which lets a form settle lower.", "r²SCAN": 1.06, "DD-PBE0": 0.59, "HISS": 0.59, "HSE06, relaxed": 0.84}, {"member": "In:Ga:Zn = 1:1:2, cooled at 30 K/ps", "note": "Over 8 of 8 sites, with a standard error of about 0.17. At 7 of the 8 the trap is shallow in r²SCAN, and a larger cell may not hold it. Hops were searched at 8 sites, which lets a form settle lower.", "r²SCAN": 1.01, "HSE06": 0.82, "DD-PBE0": 0.42, "HISS": 0.57, "HSE06, relaxed": 0.78}, {"member": "In:Ga:Zn = 1:3:2, cooled at 10 K/ps", "note": "Over 8 of 8 sites, with a standard error of about 0.09. At 2 of the 8 the trap is shallow in r²SCAN, and a larger cell may not hold it. Hops were searched at 8 sites, which lets a form settle lower.", "r²SCAN": 0.42, "HSE06": 0.2, "DD-PBE0": -0.26, "HISS": -0.1, "HSE06, relaxed": 0.16}]}, {"quantity": "the mean over sites of the formation energy at charge +1, in eV"}, {"quantity": "the mean over sites of the formation energy at charge −1, in eV"}, {"quantity": "the mean over sites of the Fermi level at which the ion at charge +1 would take two electrons and part into a neutral vacancy and a distant ion, from the conduction edge, in eV", "methods_and_checks": ["Plane-wave PAW DFT in our DFT code, in periodic amorphous cells of about 72 metal atoms that a learned potential quenched and r²SCAN relaxed. r²SCAN found the structures, and the hybrids are single points there. DD-PBE0 has 1/ε∞ of exact exchange, and HISS is a double range-separated hybrid. Each site is an O that was chosen at random, apart from its cell's others. \"HSE06, relaxed\" is no single point, but has each structure converged again in HSE06. At each charge DFT relaxed starting structures about the site. Where a first round of those gave a form of the wanted sort, with an even number of electrons, a learned potential proposed more. The lowest form of that sort was taken, which needn't be the lowest in the cell. Where hops were searched, it then settled, step by step, into any lower minimum that it reaches with its charge kept, either over less than 0.2 eV or, if that minimum is no hop away, by a way no higher than its lowest hop. The film wasn't annealed about it. At +1 it's the ion Cl⁻ at the chosen O's site, or within 2.5 Å of it. At −1, r²SCAN searched for a form that traps two further electrons on metals, of which one lies within 4.2 Å of that site or of the ion. Where there is none, or the level (+1/−1) lies over the conduction edge, it's a shallow donor as far as this search shows, and any such trap is at most metastable. Its starts had the ion at or beside its site, so that form and level are for an ion that has had no time to diffuse away. Parting into a neutral vacancy and a distant ion is often lower, and is estimated apart, where both were calculated. That adds the vacancy's formation energy to that of the added ion that is its cell's lowest in r²SCAN, with no interaction or barrier. Charge 0 wasn't searched, since all three traps of one electron that we tested gave it to the band in a larger cell. A formation energy has the Fermi level at the same method's conduction edge, counts Cl from ½Cl₂ and O from ½O₂ at rest, and has Kumagai and Oba's correction for a charge's images. A level (q/q′) is the Fermi level at which those charges' lowest forms tie. Unless they say otherwise, levels are counted from the same method's conduction edge in the perfect cell, with its atoms at rest, so a positive one is in the band. The valence edge is that cell's highest filled level, and a level under it means that the holes would rather be in the band. Two charges' forms may lie at different places, and what is calculated from both then includes the energy of that move. A site that has no such form, as one that traps nothing, has no value. Two sites that lead to one form count once. The methods share their sites, so they can agree on a difference that is only the sites' scatter. At 30 sites of ten such defects in three compositions, r²SCAN's search was repeated with up to twice the starts and other random shakes. Of their 55 forms, 51 kept their energy within 0.05 eV. The other four differed by 0.3 to 0.5 eV (20 to 35% of r²SCAN's mean gap), two each way, so a search can miss a lower form. The two that fell were among the five traps beside F or Cl, so the level (+1/−1) may well be too high, there by 0.15 eV. In cells four times as large, relaxed again in r²SCAN at the lower cutoff and with no new search, 55 formation energies moved by 0.13 eV, and 39 levels by 0.12 (root mean squares; both about 9% of that gap). Those of charged added O, of two holes and of two trapped electrons moved by up to 0.5. At the same structures, 16 r²SCAN levels differed in VASP by 0.04 eV, and 47 formation energies by 0.08 (root mean squares; 3 and 6% of that gap). At 15 sites this defect's formation energy at +1 was higher there, by 0.13 eV (9%) on average, for a reason that we haven't traced. From each method's conduction edge, 27 two-electron levels of added O, and of N, F or Cl in an O's place, lay on average 0.60 eV higher in r²SCAN than in the RPA with G₀W₀'s edge, and 0.42 higher in HSE06 (20 and 14% of G₀W₀'s gap). DD-PBE0's and HISS's differed from the RPA's by 2 and 4% of it (root mean squares). No energy or level of this defect in an amorphous film was compared with a measurement, so those and their trends with composition are unchecked. In crystals, the enthalpies of making ZnCl₂, GaCl₃ and InCl₃ from their metals' oxides and Cl₂, with O₂ given off, were compared with measured ones, at 298 K and with r²SCAN's harmonic modes. HSE06's were 0.06 eV off for each Cl (a root mean square; 25% of these small enthalpies), within our bar of 0.2 eV, r²SCAN's 28%, DD-PBE0's 24% and HISS's 9%. HSE06's changes between metals were off by 12% of the measured changes, within our bar of 50%. None has dispersion, which would lower these open crystals, so errors may cancel there. HSE06's gap of amorphous InGaZnO₄ is 21% under measured ones, and DD-PBE0's and HISS's are 8 to 9% over."], "members": [{"member": "In:Ga:Zn = 1:0:2, cooled at 10 K/ps", "note": "Over 5 of 7 sites, with a standard error of about 0.09. Those that have it needn't be typical. At 2 of the 5 the vacancy is shallow in r²SCAN. Hops were searched at 6 sites, which lets a form settle lower.", "r²SCAN": 0.73, "HSE06": 0.53, "DD-PBE0": 0.23, "HISS": 0.24, "HSE06, relaxed": 0.5}, {"member": "In:Ga:Zn = 1:1:2, cooled at 30 K/ps", "note": "Over 5 of 8 sites, with a standard error of about 0.12. Those that have it needn't be typical. Hops were searched at 8 sites, which lets a form settle lower.", "r²SCAN": 0.59, "HSE06": 0.37, "DD-PBE0": -0.04, "HISS": 0.07, "HSE06, relaxed": 0.34}, {"member": "In:Ga:Zn = 1:3:2, cooled at 10 K/ps", "note": "Over 7 of 8 sites, with a standard error of about 0.08. Hops were searched at 8 sites, which lets a form settle lower.", "r²SCAN": 0.2, "HSE06": -0.02, "DD-PBE0": -0.48, "HISS": -0.32, "HSE06, relaxed": -0.05}], "agreement": {"margin": 0.16, "all methods": {"on_each_member's_sign": {"agree": 1, "disagree": 1, "too_close_to_tell": 1}, "on_each_pair's_order": {"agree": 2, "disagree": 0, "too_close_to_tell": 1}}, "HSE06 against r²SCAN": {"on_each_member's_sign": {"agree": 2, "disagree": 0, "too_close_to_tell": 1}, "on_each_pair's_order": {"agree": 2, "disagree": 0, "too_close_to_tell": 1}, "mean_difference": -0.213, "mean_absolute_difference_as_percent_of_the_mean_size": 42.1, "mean_absolute_difference_in_changes_between_members_as_percent_of_their_mean_size": 3.8}, "DD-PBE0 against r²SCAN": {"on_each_member's_sign": {"agree": 1, "disagree": 1, "too_close_to_tell": 1}, "on_each_pair's_order": {"agree": 2, "disagree": 0, "too_close_to_tell": 1}, "mean_difference": -0.603, "mean_absolute_difference_as_percent_of_the_mean_size": 119.1, "mean_absolute_difference_in_changes_between_members_as_percent_of_their_mean_size": 34.0}, "HISS against r²SCAN": {"on_each_member's_sign": {"agree": 1, "disagree": 1, "too_close_to_tell": 1}, "on_each_pair's_order": {"agree": 2, "disagree": 0, "too_close_to_tell": 1}, "mean_difference": -0.51, "mean_absolute_difference_as_percent_of_the_mean_size": 100.7, "mean_absolute_difference_in_changes_between_members_as_percent_of_their_mean_size": 5.7}, "HSE06, relaxed against r²SCAN": {"on_each_member's_sign": {"agree": 2, "disagree": 0, "too_close_to_tell": 1}, "on_each_pair's_order": {"agree": 2, "disagree": 0, "too_close_to_tell": 1}, "mean_difference": -0.243, "mean_absolute_difference_as_percent_of_the_mean_size": 48.0, "mean_absolute_difference_in_changes_between_members_as_percent_of_their_mean_size": 3.8}}}, {"quantity": "the mean over sites of the energy of filling the same site's vacancy from ½Cl₂, from charge 0 to +1, with electrons at the conduction edge, in eV", "methods_and_checks": ["Plane-wave PAW DFT in our DFT code, in periodic amorphous cells of about 72 metal atoms that a learned potential quenched and r²SCAN relaxed. r²SCAN found the structures, and the hybrids are single points there. DD-PBE0 has 1/ε∞ of exact exchange, and HISS is a double range-separated hybrid. Each site is an O that was chosen at random, apart from its cell's others. \"HSE06, relaxed\" is no single point, but has each structure converged again in HSE06. At each charge DFT relaxed starting structures about the site. Where a first round of those gave a form of the wanted sort, with an even number of electrons, a learned potential proposed more. The lowest form of that sort was taken, which needn't be the lowest in the cell. Where hops were searched, it then settled, step by step, into any lower minimum that it reaches with its charge kept, either over less than 0.2 eV or, if that minimum is no hop away, by a way no higher than its lowest hop. The film wasn't annealed about it. At +1 it's the ion Cl⁻ at the chosen O's site, or within 2.5 Å of it. At −1, r²SCAN searched for a form that traps two further electrons on metals, of which one lies within 4.2 Å of that site or of the ion. Where there is none, or the level (+1/−1) lies over the conduction edge, it's a shallow donor as far as this search shows, and any such trap is at most metastable. Its starts had the ion at or beside its site, so that form and level are for an ion that has had no time to diffuse away. Parting into a neutral vacancy and a distant ion is often lower, and is estimated apart, where both were calculated. That adds the vacancy's formation energy to that of the added ion that is its cell's lowest in r²SCAN, with no interaction or barrier. Charge 0 wasn't searched, since all three traps of one electron that we tested gave it to the band in a larger cell. A formation energy has the Fermi level at the same method's conduction edge, counts Cl from ½Cl₂ and O from ½O₂ at rest, and has Kumagai and Oba's correction for a charge's images. A level (q/q′) is the Fermi level at which those charges' lowest forms tie. Unless they say otherwise, levels are counted from the same method's conduction edge in the perfect cell, with its atoms at rest, so a positive one is in the band. The valence edge is that cell's highest filled level, and a level under it means that the holes would rather be in the band. Two charges' forms may lie at different places, and what is calculated from both then includes the energy of that move. A site that has no such form, as one that traps nothing, has no value. Two sites that lead to one form count once. The methods share their sites, so they can agree on a difference that is only the sites' scatter. At 30 sites of ten such defects in three compositions, r²SCAN's search was repeated with up to twice the starts and other random shakes. Of their 55 forms, 51 kept their energy within 0.05 eV. The other four differed by 0.3 to 0.5 eV (20 to 35% of r²SCAN's mean gap), two each way, so a search can miss a lower form. The two that fell were among the five traps beside F or Cl, so the level (+1/−1) may well be too high, there by 0.15 eV. In cells four times as large, relaxed again in r²SCAN at the lower cutoff and with no new search, 55 formation energies moved by 0.13 eV, and 39 levels by 0.12 (root mean squares; both about 9% of that gap). Those of charged added O, of two holes and of two trapped electrons moved by up to 0.5. At the same structures, 16 r²SCAN levels differed in VASP by 0.04 eV, and 47 formation energies by 0.08 (root mean squares; 3 and 6% of that gap). At 15 sites this defect's formation energy at +1 was higher there, by 0.13 eV (9%) on average, for a reason that we haven't traced. From each method's conduction edge, 27 two-electron levels of added O, and of N, F or Cl in an O's place, lay on average 0.60 eV higher in r²SCAN than in the RPA with G₀W₀'s edge, and 0.42 higher in HSE06 (20 and 14% of G₀W₀'s gap). DD-PBE0's and HISS's differed from the RPA's by 2 and 4% of it (root mean squares). No energy or level of this defect in an amorphous film was compared with a measurement, so those and their trends with composition are unchecked. In crystals, the enthalpies of making ZnCl₂, GaCl₃ and InCl₃ from their metals' oxides and Cl₂, with O₂ given off, were compared with measured ones, at 298 K and with r²SCAN's harmonic modes. HSE06's were 0.06 eV off for each Cl (a root mean square; 25% of these small enthalpies), within our bar of 0.2 eV, r²SCAN's 28%, DD-PBE0's 24% and HISS's 9%. HSE06's changes between metals were off by 12% of the measured changes, within our bar of 50%. None has dispersion, which would lower these open crystals, so errors may cancel there. HSE06's gap of amorphous InGaZnO₄ is 21% under measured ones, and DD-PBE0's and HISS's are 8 to 9% over."], "members": [{"member": "In:Ga:Zn = 1:0:2, cooled at 10 K/ps", "note": "Over 5 of 7 sites, with a standard error of about 0.19. Those that have it needn't be typical. Hops were searched at 6 sites, which lets a form settle lower.", "r²SCAN": -2.14, "HSE06": -1.62, "DD-PBE0": -1.34, "HISS": -1.63, "HSE06, relaxed": -1.58}, {"member": "In:Ga:Zn = 1:1:2, cooled at 30 K/ps", "note": "Over 5 of 8 sites, with a standard error of about 0.14. Those that have it needn't be typical. Hops were searched at 8 sites, which lets a form settle lower.", "r²SCAN": -2.33, "DD-PBE0": -1.43, "HISS": -1.73, "HSE06, relaxed": -1.73}, {"member": "In:Ga:Zn = 1:3:2, cooled at 10 K/ps", "note": "Over 7 of 8 sites, with a standard error of about 0.13. Hops were searched at 8 sites, which lets a form settle lower.", "DD-PBE0": -0.5}]}, {"quantity": "the mean over sites of the energy of filling the same site's vacancy from ½Cl₂, from charge +2 to +1, with electrons at the conduction edge, in eV", "methods_and_checks": ["Plane-wave PAW DFT in our DFT code, in periodic amorphous cells of about 72 metal atoms that a learned potential quenched and r²SCAN relaxed. r²SCAN found the structures, and the hybrids are single points there. DD-PBE0 has 1/ε∞ of exact exchange, and HISS is a double range-separated hybrid. Each site is an O that was chosen at random, apart from its cell's others. \"HSE06, relaxed\" is no single point, but has each structure converged again in HSE06. At each charge DFT relaxed starting structures about the site. Where a first round of those gave a form of the wanted sort, with an even number of electrons, a learned potential proposed more. The lowest form of that sort was taken, which needn't be the lowest in the cell. Where hops were searched, it then settled, step by step, into any lower minimum that it reaches with its charge kept, either over less than 0.2 eV or, if that minimum is no hop away, by a way no higher than its lowest hop. The film wasn't annealed about it. At +1 it's the ion Cl⁻ at the chosen O's site, or within 2.5 Å of it. At −1, r²SCAN searched for a form that traps two further electrons on metals, of which one lies within 4.2 Å of that site or of the ion. Where there is none, or the level (+1/−1) lies over the conduction edge, it's a shallow donor as far as this search shows, and any such trap is at most metastable. Its starts had the ion at or beside its site, so that form and level are for an ion that has had no time to diffuse away. Parting into a neutral vacancy and a distant ion is often lower, and is estimated apart, where both were calculated. That adds the vacancy's formation energy to that of the added ion that is its cell's lowest in r²SCAN, with no interaction or barrier. Charge 0 wasn't searched, since all three traps of one electron that we tested gave it to the band in a larger cell. A formation energy has the Fermi level at the same method's conduction edge, counts Cl from ½Cl₂ and O from ½O₂ at rest, and has Kumagai and Oba's correction for a charge's images. A level (q/q′) is the Fermi level at which those charges' lowest forms tie. Unless they say otherwise, levels are counted from the same method's conduction edge in the perfect cell, with its atoms at rest, so a positive one is in the band. The valence edge is that cell's highest filled level, and a level under it means that the holes would rather be in the band. Two charges' forms may lie at different places, and what is calculated from both then includes the energy of that move. A site that has no such form, as one that traps nothing, has no value. Two sites that lead to one form count once. The methods share their sites, so they can agree on a difference that is only the sites' scatter. At 30 sites of ten such defects in three compositions, r²SCAN's search was repeated with up to twice the starts and other random shakes. Of their 55 forms, 51 kept their energy within 0.05 eV. The other four differed by 0.3 to 0.5 eV (20 to 35% of r²SCAN's mean gap), two each way, so a search can miss a lower form. The two that fell were among the five traps beside F or Cl, so the level (+1/−1) may well be too high, there by 0.15 eV. In cells four times as large, relaxed again in r²SCAN at the lower cutoff and with no new search, 55 formation energies moved by 0.13 eV, and 39 levels by 0.12 (root mean squares; both about 9% of that gap). Those of charged added O, of two holes and of two trapped electrons moved by up to 0.5. At the same structures, 16 r²SCAN levels differed in VASP by 0.04 eV, and 47 formation energies by 0.08 (root mean squares; 3 and 6% of that gap). At 15 sites this defect's formation energy at +1 was higher there, by 0.13 eV (9%) on average, for a reason that we haven't traced. From each method's conduction edge, 27 two-electron levels of added O, and of N, F or Cl in an O's place, lay on average 0.60 eV higher in r²SCAN than in the RPA with G₀W₀'s edge, and 0.42 higher in HSE06 (20 and 14% of G₀W₀'s gap). DD-PBE0's and HISS's differed from the RPA's by 2 and 4% of it (root mean squares). No energy or level of this defect in an amorphous film was compared with a measurement, so those and their trends with composition are unchecked. In crystals, the enthalpies of making ZnCl₂, GaCl₃ and InCl₃ from their metals' oxides and Cl₂, with O₂ given off, were compared with measured ones, at 298 K and with r²SCAN's harmonic modes. HSE06's were 0.06 eV off for each Cl (a root mean square; 25% of these small enthalpies), within our bar of 0.2 eV, r²SCAN's 28%, DD-PBE0's 24% and HISS's 9%. HSE06's changes between metals were off by 12% of the measured changes, within our bar of 50%. None has dispersion, which would lower these open crystals, so errors may cancel there. HSE06's gap of amorphous InGaZnO₄ is 21% under measured ones, and DD-PBE0's and HISS's are 8 to 9% over."], "members": [{"member": "In:Ga:Zn = 1:0:2, cooled at 10 K/ps", "note": "Over 5 of 7 sites, with a standard error of about 0.43. Those that have it needn't be typical. Hops were searched at 6 sites, which lets a form settle lower.", "r²SCAN": -2.09, "HSE06": -1.96, "DD-PBE0": -2.28, "HISS": -2.63, "HSE06, relaxed": -1.98}, {"member": "In:Ga:Zn = 1:1:2, cooled at 30 K/ps", "note": "Over 6 of 8 sites, with a standard error of about 0.28. Those that have it needn't be typical. Hops were searched at 8 sites, which lets a form settle lower.", "r²SCAN": -2.6, "HSE06": -2.56, "DD-PBE0": -3.05, "HISS": -3.21, "HSE06, relaxed": -2.58}, {"member": "In:Ga:Zn = 1:3:2, cooled at 10 K/ps", "note": "Over 7 of 8 sites, with a standard error of about 0.25. Hops were searched at 8 sites, which lets a form settle lower."}]}]}